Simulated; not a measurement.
{"formula": "KMgP3O9", "space_group": "P-6c2", "property": "point defect", "of": {"defect": "Mg on K's site"}, "method": {"name": "r²SCAN supercell at one k-point, searched from several starting structures in PBEsol, relaxed in VASP, given its energies by single points in our DFT code, corrected for its size, and set against HSE06's band edges", "program": "VASP 6.6.1 for the supercells' structures, with our DFT code for their energies, our DFT code for the band edges and the permittivity, and pydefect 0.10.1 for the correction", "known_error": "This sort of defect wasn't checked systematically, but donors' levels deeper than 0.1 eV were 0.4 eV from measured ones on average, and anion vacancies' 0.6 eV; formation energies were 0.5 eV off for Schottky and Frenkel pairs, nearly all in halides, and a like calculation of neutral oxygen vacancies was 0.8 eV off. All those tests but the oxygen vacancies' had VASP's energies for the supercells, and not our DFT code's. The cells weren't relaxed again in our DFT code, which would usually change the energies only slightly. A capture's relaxation and emission peak are more sensitive to that."}, "notes": ["Charges from +1 to −1 were calculated, in a supercell of 84 atoms whose images lie 9.8 Å apart. There, at one mean-value k-point, away from Γ, VASP relaxed ten defect structures with PBEsol, and then, with r²SCAN, the best at each charge that the defect held. A relaxation stops, often at its first step in the second functional, once it is predicted to gain under 4 meV more in the first or 8 meV in the second, and that gain is counted. One that runs out of steps may have up to 50 meV left. The size correction (after Kumagai and Oba) uses a static permittivity of 4.9 to 5.3 by axis.", "The remaining notes are on the crystal's structure and ground state.", "A real form can lie above another if it is made at high pressure or temperature. DFT can also misrank two forms, as r²SCAN puts rutile above anatase, and hcp Co above bcc.", "The gap in r²SCAN is typically 20 to 30% too narrow, by our tests."], "caution": "Some of these results are doubtful; see the notes after them.", "structure": {"cell": {"a": 6.623, "c": 9.822}, "sites": [["K", "2a", 0, 0, 0], ["Mg", "2c", "1/3", "2/3", 0], ["P", "6k", 0.4416, 0.049, 0.25], ["O", "6k", 0.4275, 0.2839, 0.25], ["O", "12l", 0.0741, 0.4115, 0.12]], "relaxed_in": "r²SCAN", "starting_structure": "a measured one from the Crystallography Open Database"}, "values": {"host_band_gap_eV": 7.01, "stable_charges": [1, 0, -1], "transition_levels": [{"charges": "+1/0", "above_valence_band_eV": 5.83, "below_conduction_band_eV": 1.18}, {"charges": "0/-1", "above_valence_band_eV": 6.34, "below_conduction_band_eV": 0.67}], "formation_energy_with_fermi_level_at_valence_band_top_eV": {"+1": -1.41, "0": 4.43, "-1": 10.77}, "formation_energy_with_fermi_level_in_mid_gap_eV": 2.1, "growth_for_these_energies": {"favours_the_defect": "most", "chemical_potentials_from_elements_at_0_K_eV": {"Mg": -3.99, "K": -2.71}, "in_equilibrium_with": ["elemental P", "solid MgP₂O₆", "solid KMg₆(P₃O₁₀)(P₂O₇)₂ from the Materials Project"]}, "opposite_growth": {"chemical_potentials_from_elements_at_0_K_eV": {"Mg": -7.38, "K": -4.2}, "in_equilibrium_with": ["O₂ gas at 1000 K and 1 bar", "solid KPO₃ from the Materials Project", "solid K₂P₄O₁₁ from our own calculations"], "adds_to_formation_energy_eV": 1.91}, "unpaired_electrons": {"+1": 0, "0": 1, "-1": 0}, "capture_of_a_carrier": {"charge_before": 0, "captures": "hole", "zero_phonon_line_eV": 5.83, "relaxation_energy_eV": 1.7, "mean_phonon_energy_meV": 50, "huang_rhys_factor": null, "classical_barrier_to_nonradiative_capture_eV": 2.51, "emission_peak_if_radiative_eV": 4.13, "emission_width_at_300_K_eV": 0.8}}, "ground_state": {"method": "r²SCAN", "program": "our DFT code", "energy_above_hull_meV_per_atom": 6, "magnetic_order": "none"}, "notes_on_the_results": {"notes": ["Aligned by the mean electrostatic potential, HSE06's valence-band top lies 0.86 eV below r²SCAN's, and its conduction-band bottom 0.36 eV above r²SCAN's, whose gap is 5.80 eV with the supercell's settings. Unless it is said below, a deep level stays put while those edges move, so its depth changes by that edge's shift.", "The formation energies and levels are from single points in our DFT code with r²SCAN, at the same k-point, on the structures that VASP relaxed: the perfect cell's and the defect's at charges of +1, 0 and −1. The elements' energies are our DFT code's too, as the chemical potentials are. The structures, the spins, the orbitals that decide which states count and the relaxation that follows a capture are VASP's. So are r²SCAN's own gap and band edges above, and the energy by which the perfect crystal traps a carrier, which therefore compares only roughly with the energies here.", "At a charge of +1, it has 6 O at 2.23 to 2.44 Å, where K had 6 O at 2.78 Å. At a charge of 0, with one unpaired electron and 56% of the atoms' spin on one Mg, it has 3 O at 2.10 to 2.49 Å, where K had 6 O at 2.78 Å (of which 3 O are now 3.25 to 3.45 Å away), and lies 0.7 Å off the site. At a charge of −1, it has 12 O at 3.00 to 3.49 Å, where K had 12 O at 2.78 to 3.50 Å.", "At a charge of 0 the defect can capture a hole from the valence-band top, which frees 5.83 eV. The atoms then move, by 10.0 amu^½ Å in mass-weighted distance, and give 1.70 eV to phonons, so the emission peaks at 4.13 eV. Of that relaxation, 0.48 eV is the correction for the cell's size, mostly for the ions' polarisation beyond it. The motion and its forces are only those within the cell. By the forces that set off that motion, the phonons' mean energy is 50 meV, and so the Huang–Rhys factor is 34. That makes the band 0.69 eV wide at half its height in the cold, and 0.80 eV at 300 K. The two states' parabolas cross 2.5 eV up, which is the classical barrier to capture without light. Any error in HSE06's gap passes into these energies. Stiff modes rule the phonons' mean energy, and far softer ones the atoms' motion, so that Huang–Rhys factor can't be trusted. The hole is taken from its band's edge, though by this method it first traps itself in this crystal, by 0.82 eV, which would lower the zero-phonon line by as much. In our tests in GaN, this method's emission peaks were 0.15 to 0.9 eV too low.", "O₂ is taken as no richer than at 1000 K and 1 bar, and all else is at 0 K. With the Fermi level less than 1.41 eV above the valence-band top its energy is below zero, so it would form until it had pushed the Fermi level back.", "By this method, the last electron at a charge of −1 is bound hardly more deeply, if at all, than one that traps itself in the perfect crystal, which gains 1.30 eV with its self-interaction avoided. So it may belong or pass to the host, and that charge may not be stable. Only the nearest neighbours are listed, so longer bonds may be left out. HSE06 often makes so wide a gap too narrow, by a few tenths of an eV or, in the widest, by over 2 eV, so levels may lie further from one edge or both than is given, and one just inside the true gap may be missed. The edges' error also passes into the formation energies of charged states, and of those with a shallow or localised carrier.", "The remaining notes are on the crystal's structure and ground state.", "The crystal lies 6 meV per atom above another structure of this formula, one from our own calculations in space group R3."]}, "run_times": {"this_property": ["Our DFT code, r²SCAN single point (28 atoms, 48 k-points): 18 s on 4 vCPUs (AMD EPYC).", "Our DFT code, HSE06 single point with band energies (28 atoms, 18 k-points, bands at 1 k-point): 48 s on 16 vCPUs (AMD EPYC).", "Our DFT code, r²SCAN single point with band energies (28 atoms, 75 k-points, bands at 4 k-points): 18 s on 4 vCPUs (AMD EPYC).", "Our DFT code, r²SCAN DFPT Γ-point phonons, permittivity and Born charges with their ground state (28 atoms, 48 k-points, further k-points of its own for the field's response): 70 s on 16 vCPUs (AMD EPYC).", "pydefect, finite-size charge corrections, 11 runs: 2 s each on 4 vCPUs, summing to 22 s.", "Our DFT code, r²SCAN single point, 4 runs (84 atoms, 1 k-point): from 23 s to 57 s (spin-polarised) on 4 vCPUs (Intel Xeon), summing to 2.2 min.", "Its runs, timed or not, include those on the perfect crystal, and any on an element, but not those behind its hull of competing phases."]}}